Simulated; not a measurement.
{"formula": "Pd16S7", "space_group": "I-43m", "property": "surface energy and work function", "of": {"face": "(1 0 0)", "terminations": ["half a plane of Pd, with 3 S at 0.74 Å beneath it as cut", "half a plane of Pd, with 2 Pd at 0.30 Å and 2 S at 0.66 Å beneath it as cut"]}, "method": {"name": "r²SCAN on a slab", "program": "dft", "known_error": "In our r²SCAN tests, work functions were 0.2 eV too low on average and up to 0.7 (37 faces of 16 crystals), and five elements' mean surface energies within 21% of measurement; compounds' are untested."}, "notes": ["The surface stress is rough: in our test on one face of a metal, it went from 0.8 to 1.9 N/m with the mesh and the thickness.", "The cut leaves half of one plane on each side, and a face that ends in a whole plane can have very different values.", "The cut breaks 16.1 Pd–Pd (2.79 to 2.95 Å) and 12.4 Pd–S (2.27 to 2.50 Å) bonds per nm², for the two new faces together.", "The slab's two sides differ, so its energy and stress are their means, and any pair of numbers is in the order of the terminations.", "The slab is bare and stoichiometric. A learned potential (PET-OMat) chose its cut and starting positions, from which r²SCAN relaxed it, with its middle held. A reconstruction may have been missed, and no other thickness was tried."], "structure": {"cell": {"a": 8.986}, "sites": [["Pd", "8c", 0.1159, 0.1159, 0.1159], ["Pd", "24g", 0.1692, 0.1692, 0.4175], ["S", "6b", 0, 0.5, 0.5], ["S", "8c", 0.3438, 0.3438, 0.3438]], "relaxed_in": "r²SCAN", "starting_structure": "a measured one from the Crystallography Open Database", "slab": {"atoms": 69, "thickness_A": 13.5, "surface_cell": {"a": 8.99, "b": 8.99, "gamma": 90.0}}}, "values": {"mean_surface_energy_J_per_m2": 1.23, "work_function_eV": [5.26, 4.74], "mean_tensile_surface_stress_averaged_over_directions_N_per_m": 1.6, "outer_atoms_move_out_from_slab_middle_A": [{"Pd": -0.31}, {"Pd": -0.15}]}, "ground_state": {"method": "r²SCAN", "program": "dft", "energy_above_hull_meV_per_atom": 0, "magnetic_order": "none"}, "notes_on_the_results": {"notes": ["Another cut of this face gives 1.24 J/m², as the mean of its two sides.", "Another cut of this face gives 1.13 J/m², as the mean of its two sides."]}, "run_times": {"this_property": ["The learned potential PET-OMat, first guess at the structure, which DFT may not use (23 atoms): 7 s on 4 vCPUs (AMD EPYC).", "The learned potential PET-OMat, screening and relaxations of candidate slabs, 4 runs: from 1.7 min (at most 112 atoms, 1 face) to 5.2 min (at most 112 atoms, 5 faces) on 16 vCPUs (AMD EPYC), summing to 13 min.", "r²SCAN relaxation in a fixed cell, 7 runs (cell with vacuum): from 63 s (46 atoms, 25 k-points, 5 steps) to 4.8 min (69 atoms, 25 k-points, 8 steps) on 16 vCPUs (AMD EPYC), summing to 20 min.", "r²SCAN single point, 11 runs: from 58 s (23 atoms, 625 k-points) to 3.9 min (46 atoms, 385 k-points) on 16 vCPUs (AMD EPYC), summing to 26 min.", "Together these used 16 vCPU-hours.", "These runs were for 7 cuts of its faces together."]}}